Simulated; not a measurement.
{"formula": "KCoUSe3", "space_group": "Cmcm", "property": "effective masses", "method": {"name": "r²SCAN+rVV10 without spin–orbit coupling or phonons, as the bare bands' conductivity masses, averaged over each edge's carriers at 300 K", "program": "The DFT code and BoltzTraP2 26.3.1"}, "notes": ["A carrier's mass is the harmonic mean over directions.", "The distance to the next band is the least at one k-point, among the states within 0.1 eV of the edge.", "The masses are averaged over magnetic domains.", "The moments are held in their order, which a real crystal may have lost at 300 K. Another order, even of nearly the same energy, can halve or double a heavy mass.", "Values are capped at 50 mₑ. A heavier mass is only rough, and the interpolation's noise can make it far too light.", "In reality an actinide's 5f bands are much changed by spin–orbit coupling and by correlation, which are left out, so the figures for any edge that is made of them are only a rough guide.", "The remaining notes are on the crystal's structure and ground state.", "A partly filled 5f shell has several states in r²SCAN, and a calculation can end in one that is up to 0.1 eV per atom above the lowest, with another gap and another ranking of the magnetic orders.", "The ground state's moments on uranium are the spins alone, without the orbital moments that spin–orbit coupling brings. The real moments on uranium, and their order, may be quite different, or they may vanish.", "r²SCAN puts the filled 5f levels of uranium too high and the empty ones too low, so the real gap may be much wider than r²SCAN's.", "r²SCAN+rVV10 can choose the wrong magnetic order, or give one to a crystal that really has none."], "caution": "Some of these results are doubtful; see the notes after them.", "values": {"electron_mass_mₑ": 3.8, "electron_masses_by_direction_mₑ": {"along c": 3.2, "along a": 3.9, "along b": 4.4}, "electron_density_of_states_mass_mₑ": 3.3, "effective_density_of_conduction_states_at_300_K_per_cm3": 1.5e+20, "distance_to_the_next_conduction_band_of_its_spin_eV": 0.02, "hole_mass_mₑ": 7.5, "hole_masses_by_direction_mₑ": {"along c": 2.7, "along a": 49, "along b": "over 50"}, "hole_density_of_states_mass_mₑ": 9.6, "effective_density_of_valence_states_at_300_K_per_cm3": 7.4e+20, "distance_to_the_next_valence_band_of_its_spin_eV": 0.0}, "structure": {"cell": {"a": 4.042, "b": 14.438, "c": 10.686}, "sites": [["K", "4c", 0, 0.2605, 0.25], ["Co", "4c", 0, 0.5411, 0.25], ["U", "4a", 0, 0, 0], ["Se", "4c", 0, 0.9373, 0.25], ["Se", "8f", 0, 0.3674, 0.563]], "relaxed_in": "r²SCAN+rVV10", "starting_structure": "a calculated one from the Alexandria database"}, "ground_state": {"method": "r²SCAN+rVV10", "program": "dft", "energy_above_hull_meV_per_atom": 0, "magnetic_order": "antiferromagnetic"}, "notes_on_the_results": {"notes": ["Holes: 2.74 mₑ along c, 49.2 along a and 60 along b, with a harmonic mean of 7.47. Their density-of-states mass, with all bands and valleys, is 9.56 mₑ. At the edge's own wavevector, the next band of its spin lies 0.13 eV lower. Among the states within 0.1 eV of the edge, that vertical distance falls to zero.", "HSE06 puts a band edge in another valley, so the masses may differ from these.", "The gap of these bands, 0.65 eV, is well under HSE06's, 1.72, so their edges may be other states than the real ones, or have other shapes.", "The magnetic cell is twice as large as the crystal's primitive cell. That folds the bands, so the next band can be the same one, brought from another wavevector.", "The remaining notes are on the crystal's structure and ground state.", "In its magnetic order, a distortion shifts atoms by up to 0.02 Å, which is averaged out in the structure that is given.", "The ground state's band edges weren't searched for again with spin–orbit coupling, so its gap with that may be too wide."], "on_the_method": {"known_error": "We have no test on magnets or on bands as narrow as its electrons' and holes', whose masses depend strongly on the functional, and whose real carriers often hop as small polarons."}}, "run_times": {"this_property": ["r²SCAN+rVV10 single point with band energies, 7 runs (24 atoms, 72 k-points, spin-polarised): from 93 s (bands at 32 k-points) to 7.1 min (bands at 320 k-points) on 16 vCPUs (Intel Xeon), summing to 27 min.", "BoltzTraP2, band interpolation and Boltzmann transport (24 atoms, 24 bands, 496 irreducible k-points): 18 s on 4 vCPUs (AMD EPYC).", "Together these used 7.3 vCPU-hours."]}}